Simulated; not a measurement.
{"formula": "Rb2GdInO4", "space_group": "P-3m1", "property": "band gap", "method": {"name": "HSE06, without phonons or spin–orbit coupling", "program": "dft", "known_error": "In our tests on 31 oxides and halides of Zn, Cd, Ga, In, Ge, Sn or Sb, HSE06's gap was nearly always narrower than the measured one, by 0.55 eV on average."}, "notes": ["Whether the gap is direct is judged in the zone of the magnetic cell, which is twice as large as the crystal's primitive cell and folds its bands.", "HSE06 with spin–orbit coupling isn't set up here for magnets.", "Spin–orbit coupling, which is left out, may change this gap.", "The remaining notes are on the crystal's structure and ground state.", "r²SCAN can choose the wrong magnetic order, or give one to a crystal that really has none."], "structure": {"cell": {"a": 3.448, "c": 12.891}, "sites": [["Rb", "2d", "1/3", "2/3", 0.2561], ["Gd", "1a", 0, 0, 0], ["In", "1b", 0, 0, 0.5], ["O", "2d", "1/3", "2/3", 0.5841], ["O", "2d", "1/3", "2/3", 0.9071]], "relaxed_in": "r²SCAN", "starting_structure": "a calculated one from the Open Quantum Materials Database"}, "values": {"band_gap_eV": 3.5, "gap_type": "direct", "least_direct_gap_eV": 3.5, "band_gap_with_spin_orbit_eV": null}, "ground_state": {"method": "r²SCAN", "program": "dft", "energy_above_hull_meV_per_atom": 17, "band_gap_eV": 2.45, "magnetic_order": "antiferromagnetic"}, "run_times": {"this_property": ["HSE06 single point with band energies (16 atoms, 36 k-points, bands at 4 k-points, spin-polarised): 1.8 min on 16 vCPUs (Intel Xeon)."]}}